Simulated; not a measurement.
{"formula": "Y3Sc3IrSi2", "space_group": "P-62m", "property": "electric field gradients and quadrupole couplings", "method": {"name": "r²SCAN", "program": "dft", "known_error": "These runs use the DFT code's usual PAW data, as the ground state did."}, "notes": ["The gradients are for atoms at rest. Vzz is the tensor's principal value of largest size. A coupling is the size of eQVzz/h, for the isotope's tabulated quadrupole moment Q (Stone, IAEA, INDC(NDS)-0833, 2021).", "Spin–orbit coupling is left out, which can move the gradients at and beside Ir. In our tests it moved some heavy elements' by next to nothing, and Bi's in Bi₂Se₃ by over half.", "The gradients are those of the magnetic state, whose order, uneven filling of the orbitals or slight distortion can give a site a gradient or an asymmetry that the structure's symmetry forbids. Where it makes a site's atoms differ, the largest is given. An NQR line leaves out the hyperfine field of that order, which would split it."], "caution": "Some of these results are doubtful; see the notes after them.", "structure": {"cell": {"a": 7.475, "c": 4.204}, "sites": [["Y", "3f", 0.4118, 0, 0], ["Sc", "3g", 0.7584, 0, 0.5], ["Ir", "1a", 0, 0, 0], ["Si", "2d", "1/3", "2/3", 0.5]], "relaxed_in": "r²SCAN", "starting_structure": "a guess, made by putting other elements into another crystal's structure, and relaxing or resizing it with learned potentials"}, "values": {"sites": {"Y": {"Vzz_1e21_V_per_m2": 0.82, "asymmetry": 0.18}, "Sc": {"Vzz_1e21_V_per_m2": 2.74, "asymmetry": 0.36, "isotope": "45Sc", "quadrupole_coupling_size_MHz": 14.6, "highest_NQR_line_MHz": 3.08}, "Ir": {"Vzz_1e21_V_per_m2": 4.61, "asymmetry": 0.0, "Vzz_axis": "along c", "isotope": "191Ir", "quadrupole_coupling_size_MHz": 90.9, "highest_NQR_line_MHz": 45.5}, "Si": {"Vzz_1e21_V_per_m2": 0.22, "asymmetry": 0.0}}}, "ground_state": {"method": "r²SCAN", "program": "dft", "energy_above_hull_meV_per_atom": 0, "magnetic_order": "ferromagnetic"}, "notes_on_the_results": {"notes": ["By Löwdin's projections in the DFT code, Ir's d orbitals hold 8.04 electrons, and dxy + dx²−y² − (dxz + dyz)/2 − dz² is +0.02, with z along the axis of Vzz. These counts move charge from anions to cations, so they compare only between sites with like neighbours, and to about 0.03 electron. A positive imbalance makes Vzz more positive, but uneven p orbitals, which aren't counted, often outweigh it.", "The gradient at Ir is less sure than the known error says.", "At Y, Sc and Si, a coarser mesh of k-points may change the gradient by up to a quarter, or by 0.04 × 10²¹ V/m² where it is small.", "The remaining notes are on the crystal's structure and ground state.", "DFT often gives a metal weak moments that the real one lacks, so this one's may not be real."]}, "run_times": {"this_property": ["r²SCAN single point with electric field gradients (9 atoms, 2,420 k-points, spin-polarised): 4.0 min on 4 vCPUs (Intel Xeon).", "r²SCAN single point with electric field gradients on a coarser k-mesh as a check (9 atoms, 1,215 k-points, spin-polarised): 7.0 min on 4 vCPUs (Intel Xeon).", "r²SCAN single point (9 atoms, 588 k-points, spin-polarised): 98 s on 4 vCPUs (AMD EPYC).", "Together these used 51 vCPU-minutes."]}}